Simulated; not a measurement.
{"formula": "LaCr4Se8", "space_group": "R-3m", "property": "lattice thermal conductivity", "of": {"temperature_K": 600}, "method": {"name": "the phonons' Boltzmann equation with three-phonon, four-phonon and isotope scattering but none by electrons or spins, and wave-like tunnelling between branches, on forces from r²SCAN", "program": "The DFT code, phono3py 4.13 and FourPhonon 1.3, with our own scripts for the force constants", "known_error": "In our test on six metals, against the lattice's part in published calculations that have the electrons' scattering, three came within 15% and three were about 2 to 4 times too high, and four carbides and nitrides that we checked for their high values were 4 to 9 times too high."}, "notes": ["The crystal is taken as perfectly ordered, and any mixing of its elements on one kind of site, as in a solid solution, would usually lower the conductivity, and greatly if their masses differ widely.", "The conductivity is a mean over directions, for the perfect lattice as it is at 0 K, whether or not that survives to this temperature.", "The force constants were fitted to the forces in 88 randomly displaced supercells, without the long-range forces of Born charges, which need a gap.", "The forces are those of the ferromagnetic state that was calculated, at 0 K. Heat that the spins carry is left out, and so is their scattering of phonons. That scattering would lower the lattice's part, above all where the spins are disordered.", "In r²SCAN the crystal has no gap, or one of under 0.1 eV. Heat that electrons carry, which is most of a good metal's, is left out, and so is their scattering of phonons. In our test, InAs, InSb and black phosphorus, whose calculated gaps are under 0.1 eV, came within 13% of their measured conductivities. Cu, TiC and θ-TaN came within 15% of the lattice's part in published calculations that have that scattering, but W was 4 times as high. Al was about 2 to 3.5 times as high as published even without it. TiN, HfN, TaC and NbC, which were checked for their high values, were 4 to 9 times as high as published lattice parts.", "The strongest bonds set the cubic forces' share, which says little of a loosely held atom.", "The carriers' medians are weighted by the heat that each mode carries, and that of the free path needn't be the product of the other two. These medians follow whichever modes still carry the heat, so more scattering can raise them.", "The carriers' speed along a direction is only its part that way, and the figures that name no direction are of the mean.", "Branches are counted from the lowest at each wavevector.", "The phonons' mesh has 729 wavevectors, and a listed mode's share of the heat is that of all its equivalent wavevectors together. The modes nearest Γ also stand for the longer waves that the mesh misses, so their shares, and those of the lowest frequencies, depend on the mesh.", "Tunnelling between branches is in the conductivity, and is left out of the shares of the heat and of the medians.", "An element's sites are numbered in the order in which the structure lists them.", "The heat capacity and the diffusivity too are the vibrations' alone.", "The supercells' electrons are smeared by 0.2 eV, which weakens any anomaly that comes from the Fermi surface.", "Wavevectors q are in the reciprocal axes of the conventional cell.", "The remaining notes are on the crystal's structure and ground state.", "Without a U, r²SCAN can turn an insulating sulfide or selenide with moments into a metal, as r²SCAN did GaV₄S₈ in our tests, though most such metals had no gap in HSE06 either.", "r²SCAN can give a metal moments that are too large, or that the real one lacks, and can choose the wrong order."], "caution": "Some of these results are doubtful; see the notes after them.", "structure": {"cell": {"a": 7.294, "c": 20.762}, "sites": [["La", "3a", 0, 0, 0], ["Cr", "3b", 0, 0, 0.5], ["Cr", "9d", 0.5, 0, 0.5], ["Se", "6c", 0, 0, 0.2353], ["Se", "18h", 0.1635, 0.8365, 0.5681]], "relaxed_in": "r²SCAN", "starting_structure": "a calculated one from the Alexandria database"}, "values": {"conductivity_W_per_m_K": 1.3, "conductivity_by_axis_W_per_m_K": {"a": 1.6, "b": 1.6, "c": 0.72}, "isotopically_pure_conductivity_W_per_m_K": 1.3, "conductivity_in_100_nm_grains_W_per_m_K": 1.1, "conductivity_by_axis_within_one_100_nm_grain_W_per_m_K": {"a": 1.4, "b": 1.4, "c": 0.55}, "frequency_below_which_heat_is_carried_in_100_nm_grains_cm-1": {"50%": 44, "90%": 99}, "percent_of_heat_by_the_lowest_three_branches_in_100_nm_grains": 73, "lattice_thermal_diffusivity_mm2_per_s": 0.79, "isochoric_heat_capacity_MJ_per_m3_K": 1.67, "heat_carriers": {"median_free_path_nm": 14, "median_speed_km_per_s": 1.9, "median_lifetime_ps": 7.6, "percent_of_heat_capacity_that_carries_half_the_heat": 1.1}, "heat_carriers_along_the_best_direction": {"median_speed_km_per_s": 1.5, "median_lifetime_ps": 7.2, "percent_of_heat_capacity_that_carries_half_the_heat": 0.81}, "heat_carriers_along_the_worst_direction": {"median_speed_km_per_s": 1.3, "median_lifetime_ps": 11, "percent_of_heat_capacity_that_carries_half_the_heat": 0.29}, "frequency_below_which_heat_is_carried_cm-1": {"50%": 40, "90%": 92}, "percent_of_heat_by_frequency_cm-1": {"0 to 20": 14, "20 to 40": 35, "40 to 60": 28, "60 to 80": 10, "80 to 100": 6, "100 to 120": 2, "120 to 140": 1, "over 140": 5}, "percent_of_heat_by_branch": {"1": 20, "2": 27, "3": 32, "4": 2, "5": 3, "6": 3, "7 to 39": 14}, "modes_that_carry_the_most_heat": [{"branch": 3, "at": "q = (1/9, 0, 0)", "equivalent_wavevectors": 6, "frequency_cm-1": 26, "speed_km_per_s": 4.3, "lifetime_ps": 24, "percent_of_heat": 7.2}, {"branch": 2, "at": "q = (1/9, 0, 0)", "equivalent_wavevectors": 6, "frequency_cm-1": 14, "speed_km_per_s": 2.5, "lifetime_ps": 33, "percent_of_heat": 3.5}, {"branch": 2, "at": "q = (0, 1/9, 1/3)", "equivalent_wavevectors": 6, "frequency_cm-1": 16, "speed_km_per_s": 2.0, "lifetime_ps": 48, "percent_of_heat": 2.6}, {"branch": 3, "at": "q = (1/9, 1/9, 0)", "equivalent_wavevectors": 6, "frequency_cm-1": 43, "speed_km_per_s": 3.9, "lifetime_ps": 13, "percent_of_heat": 2.5}, {"branch": 3, "at": "q = (1/9, 0, 1/3)", "equivalent_wavevectors": 6, "frequency_cm-1": 28, "speed_km_per_s": 3.4, "lifetime_ps": 15, "percent_of_heat": 2.4}, {"branch": 3, "at": "q = (1/9, 1/9, 1/3)", "equivalent_wavevectors": 12, "frequency_cm-1": 44, "speed_km_per_s": 3.4, "lifetime_ps": 9.2, "percent_of_heat": 2.4}, {"branch": 3, "at": "q = (0, 0, 1/3)", "equivalent_wavevectors": 2, "frequency_cm-1": 18, "speed_km_per_s": 3.2, "lifetime_ps": 37, "percent_of_heat": 2.1}, {"branch": 3, "at": "q = (2/9, 0, 0)", "equivalent_wavevectors": 6, "frequency_cm-1": 49, "speed_km_per_s": 3.7, "lifetime_ps": 11, "percent_of_heat": 1.7}], "heat_capacity_weighted_anharmonic_linewidth_percent_of_frequency": 3.1, "cubic_forces_at_classical_thermal_displacements_percent_of_harmonic": 27, "four_phonon_percent_of_heat_carrying_phonons_scattering": 12, "tunnelling_percent_of_conductivity": 11}, "ground_state": {"method": "r²SCAN", "program": "dft", "energy_above_hull_meV_per_atom": 48, "magnetic_order": "ferromagnetic", "kind_of_order_is_decided_in_this_method": false}, "notes_on_the_results": {"notes": ["Its phonons live so long that scattering by electrons, which is left out, may well dominate. So the conductivity may be several times too high, and fall too fast with temperature.", "The conductivity would be 14% higher without four-phonon scattering, and 1% higher in the relaxation-time approximation.", "Our own correction for the longest sound waves, which phono3py's mesh samples poorly, gives 10% of the conductivity.", "The grains' walls are taken to scatter every phonon. The conductivity in grains includes 0.15 W/(m K) of tunnelling, which was calculated again with the walls' scattering added to the modes' widths. The values by axis within one grain include tunnelling.", "Tunnelling isn't calculated again for the mean values without four-phonon scattering and with one isotope of each element, but is held at 0.15 W/(m K).", "By the fitted force constants, the lowest optical mode at Γ is 62 cm⁻¹, moving the atoms mostly perpendicular to c, with 61% of its kinetic energy on La and 31% on Se (16% on Se2 and 15% on Se1); and the lowest mode of the waves that double the cell, at q = (0, 1/2, 1), is 30 cm⁻¹, with 45% of its kinetic energy on La, 42% on Se (40% on Se2) and 13% on Cr. Under 40 cm⁻¹ the fit can be off by tens of cm⁻¹, and can hide a weak instability. A mode can be low because its atoms are heavy, so these shares needn't show which atom is held most loosely.", "A separate calculation of its harmonic spectrum, by frozen waves, found no imaginary mode at its own wavevectors.", "The remaining notes are on the crystal's structure and ground state.", "The magnetic order is undecided, since the lowest states are too close to rank with confidence.", "The ground state's Fermi level lies about 0.3 eV below a gap of about 0.8 eV, with 1 hole between them for every 13 atoms."]}, "run_times": {"this_property": ["Drawing of randomly displaced supercells: 1 s on 4 vCPUs (AMD EPYC).", "r²SCAN single point, 92 runs (spin-polarised): from 39 s (52 atoms, 12 k-points) to 4.3 min (65 atoms, 24 k-points) on 16 vCPUs, summing to 2.4 h.", "phono3py and FourPhonon, phonon Boltzmann transport with three-phonon scattering and randomly sampled four-phonon processes, after a fit of force constants to given forces (13 atoms, 729 three-phonon q-points): 3.7 min on 16 vCPUs (Intel Xeon).", "Together these used 39 vCPU-hours."]}}